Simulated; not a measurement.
{"step": "Rh(CH2CHCH2)(CO)2* → Rh(CH2CHCH2)(CO)* + CO*", "covered_by": "H*, 8 in the cell, or 7.9 a nm²", "face": "RhAl(110)", "about": "Part of a network of reactions for the thermal atomic layer deposition of RhAl on itself. The slab was cut from the crystal at rev-vdW-DF2's lattice (a = 2.990 Å), and is 6.4 Å thick, with its lowest 50% of atoms held and Al and Rh outermost. In rev-vdW-DF2 it had the lowest surface energy of 8 endings of 5 low-index faces that aren't polar, each in its smallest cell, at chemical potentials midway between those of the film's equilibria with its two neighbouring solids. In rev-vdW-DF2's tests of this slab with Cl, CO and an adatom, a finer k-mesh than the energies' moved an energy of adsorption by up to 0.04 eV (2.3%), a wider cell (where the site was the same) by 0.009 eV (0.5%), and more held layers by 0.06 eV (3.7%), where the percentages are of those energies' mean size.", "method": "Plane-wave PAW DFT in our DFT code. rev-vdW-DF2 made the structures and vibrations, from starts that learned potentials proposed, and r²SCAN+rVV10, optB88-vdW and RPBE are single points on those structures. optB88-vdW is close kin to rev-vdW-DF2, so their agreement shows little. RPBE has no dispersion, so it binds large fragments too weakly, to the slab and to each other. A star marks what is adsorbed. Energies are electronic, with no zero-point energy unless they say so. PET-MAD ran with D3 dispersion. The slab is Al32Rh32, with its lowest 32 atoms held, in a cell of 1.01 nm² by 25 Å, with a dipole correction. Its k-mesh is 2×2 shifted for structures and 3×3 for energies, which are extrapolated from a Gaussian smearing of 0.2 eV. Each energy had a search for lower electronic states. rev-vdW-DF2's also tested for a magnet, and the other methods have spin only where it found one. In a bond or a structure the slab's atoms are marked (s) and the layer's (l), and z is from the slab's highest atom under the layer alone. Atoms count as bonded within 1.22 times the sum of their covalent radii plus 0.1 Å, and hollows of different stacking aren't told apart. Wavenumbers are with the slab held still, so by the reduced mass the stretch of a bond to one of its atoms is too low, by up to about half where that atom is much the lighter. The layer is held still too, so the stretch of a heavy atom's bond to one of its light atoms can be several times too low. The layer's copies are spectators, and whatever the equation names is added to them. Every structure has that same count, which stay whole on the slab but are arranged anew, and its energy is taken against the layer alone, as its own search arranged it, which needn't be the lowest way. What is added can squeeze the spectators into the rest of a small cell, which can cost more than on a wide face at this coverage. Only a metal atom that is added, bare or in a complex, may bond to spectators, and not if one of its ligands is their like. Any other bond to one counts as another species, and so as another step. Whether such a layer would form, or last at a process's temperature, isn't tested here. Each reactant and product is at its lowest found, in a cell of its own with the whole layer. But Rh(CH2CHCH2)(CO)2* was sought by landing the free molecule, so a lower form may lie behind a barrier. A path may pass through such a form, and the values still count from the given one.", "the_layer_alone_in_rev-vdW-DF2": {"copies_by_their_bonds": {"H to 1 Al and 2 Rh": 8}}, "search": "The learned potential PET-MAD began 18 scans and 40 guesses with the bonds half made, tried tops in 64 further arrangements of the spectators, and refined the lowest. DFT tried 3 of its lowest paths, and a lower one may exist. Moves between sites, of the spectators too, are taken to be faster than the step.", "known_errors": ["Against 15 barriers of small molecules on Ru, Rh, Ir and NiAl, derived from measurements (three are those of functionals that match molecular beams, one of them RPBE), the mean absolute error was 0.41 eV (46% of the mean size) in rev-vdW-DF2, 0.50 (55%) in r²SCAN+rVV10, 0.35 (39%) in optB88-vdW and 0.16 (18%) in RPBE. On average rev-vdW-DF2 put the 7 from the gas 0.56 eV (77%) too low, the 5 splittings on the surface 0.29 eV (31%) too low and the 3 recombinations 0.28 eV (22%) too high. In rev-vdW-DF2, 29 differences between them of over 0.2 eV (0.87 on average) were 58% off, and 86% had the right sign. So rev-vdW-DF2 missed our pass mark (0.2 eV and 25%, with differences under 50% off and 85% right in sign). RPBE met it. Trends between faces are barely tested. No measured case had a halogen, a precursor or a large ligand, or was on Mo or a silicide.", "In all 26 whole reactions that were checked against tabulated enthalpies (of metal halides, carbonyls and RuO₄), all four methods put the way from the gaseous precursor to the film too far uphill, by a mean 1.6 to 1.9 eV a molecule (47% to 57% of the mean size). Their spread doesn't show this error, and how it's shared among the steps is unknown.", "That check is of clean faces. Among spectators only two values were checked, water's binding among O on Ru and CO's barrier to burning among O on Rh (with 0.44 of a layer, against the measured 0.5), and the mean absolute error was 0.18 eV (20% of the mean size) in rev-vdW-DF2, 0.33 (37%) in r²SCAN+rVV10, 0.18 (21%) in optB88-vdW and 0.27 (30%) in RPBE. These are too few for a pass.", "A lower arrangement may exist. A fragment that is no step's reactant has seldom had such a start.", "Of 161 random states and tops on covered faces, a search twice as long from another seed found one lower by over 0.1 eV for 29 (18%), by 1.12 eV at most, and only a higher one for 25. It found one for 1 of the 2 that had none.", "In 14 random cases with no spin in the narrower cells, VASP's r²SCAN+rVV10 gave the saddles' heights over their two ends within 0.008 eV of this program's on average (1.0% of their mean size), and 0.04 eV at worst."], "outcome": "The top is a saddle that was converged on DFT's forces, with a negative curvature along its mode. DFT relaxations from its two sides gave the structures before and after it. Those could stop at 0.05 eV/Å, so either may be a shelf and no true minimum.", "top_above_the_reactants_eV": {"covered": {"rev-vdW-DF2": 0.43, "r²SCAN+rVV10": 0.44, "optB88-vdW": 0.41, "RPBE": 0.37, "range": "0.07 eV, 17% of their mean size (0.03 eV without RPBE)"}, "clean": {"rev-vdW-DF2": 0.28, "r²SCAN+rVV10": 0.27, "optB88-vdW": 0.26, "RPBE": 0.2}}, "top_above_the_free_molecule_eV": {"covered": {"rev-vdW-DF2": -1.8, "r²SCAN+rVV10": -2.14, "optB88-vdW": -1.82, "RPBE": -0.26, "range": "1.88 eV, 125% of their mean size (0.34 eV without RPBE)", "signs": "agree"}, "clean": {"rev-vdW-DF2": -2.67, "r²SCAN+rVV10": -3.05, "optB88-vdW": -2.63, "RPBE": -1.27}}, "rise_of_the_top_from_the_clean_face_eV": {"rev-vdW-DF2": 0.87, "r²SCAN+rVV10": 0.91, "optB88-vdW": 0.81, "RPBE": 1.0, "range": "0.19 eV, 21% of their mean size (0.10 eV without RPBE)", "signs": "agree"}, "entrance": "PET-MAD pressed the molecule through the layer onto the slab and lifted it off in several ways, and DFT relaxed only the highest point of the lowest one or two, with the height of its centre held and springs that keep its bonds from stretching far, which can raise it. A point whose layer then moved by over 0.8 Å is passed over, so the easiest way in may be lower. It lay 3.7 Å from the slab, and at -0.39 eV against the free molecule in rev-vdW-DF2. So no clear barrier over the gas was seen, but the potential may hide one further in.", "rates": {"about": "By transition-state theory, at kT/h over the highest in free energy of the top and the two sides, with no tunnelling, diffusion or count of equivalent paths. Where two fragments meet, a constant is per site, and is to be multiplied by both coverages. The adsorbate's atoms vibrate harmonically on a rigid slab, with imaginary modes and those under 50 cm⁻¹ raised to that, which understates the entropy of what is loosely bound. They leave out the layer's own vibrations and the entropy of its arrangements. The products apart have no energy here, so no rise to them is counted.", "°C": [200, 300, 400], "forward": {"rev-vdW-DF2_zero_point_change_to_the_top_eV": -0.01, "rev-vdW-DF2_prefactor_over_the_top_at_300_°C_per_s": "7.2e+12", "log10_rate_constant_per_s": {"rev-vdW-DF2": [8.3, 9.2, 9.7], "r²SCAN+rVV10": [8.3, 9.1, 9.7], "optB88-vdW": [8.6, 9.3, 9.9], "RPBE": [9.0, 9.7, 10.2], "range": [0.7, 0.6, 0.5], "range_without_RPBE": [0.3, 0.2, 0.2]}}, "from_the_gas": {"about": "Of an ideal gas that is trapped at every collision, and then either leaves or takes this step, on 15 sites a nm². It assumes a free way to where the path begins, which may be a ready hole in the layer, so the real chance may be orders of magnitude lower.", "collisions_per_site_and_s_at_10_Pa": [5700.0, 5200.0, 4800.0], "log10_chance_per_collision_if_the_way_in_is_free": {"rev-vdW-DF2": [0.0, 0.0, 0.0], "r²SCAN+rVV10": [0.0, 0.0, 0.0], "optB88-vdW": [0.0, 0.0, 0.0], "RPBE": [-3.8, -4.1, -4.3], "range": [3.8, 4.1, 4.3], "range_without_RPBE": [0.0, 0.0, 0.0]}}}, "in_rev-vdW-DF2": {"apart": {"Rh(CH2CHCH2)(CO)2*": "Rh to 1 Al and 2 Rh; C to 1 Rh (×2)"}, "along_the_path": {"before": {"eV_against_the_top_on_the_structures_mesh": -0.45, "parting_Rh1–C10_Å": 2.06, "bonded": "Rh to 1 Al and 2 Rh; C to 1 Rh (×2)"}, "top": {"eV_against_the_top_on_the_structures_mesh": 0.0, "parting_Rh1–C10_Å": 2.86, "bonded": "Rh to 2 Al and 1 Rh; C to 1 Rh (×2)"}, "after": {"eV_against_the_top_on_the_structures_mesh": -0.46, "parting_Rh1–C10_Å": 3.64, "bonded": "Rh to 2 Al and 2 Rh; C to 1 Rh (×2)"}}, "at_the_top": {"bonds_to_the_slab_Å": {"Rh1–Al(s)": [2.41, 3.0], "Rh1–Rh(s)": [2.67], "C10–Rh(s)": [1.9], "C12–Rh(s)": [2.04]}, "own_bonds_Å": {"Rh1–C2": 2.16, "Rh1–C5": 2.15, "C2–C5": 1.43, "Rh1–C7": 2.22, "C5–C7": 1.4, "C10–O11": 1.16, "Rh1–C12": 1.99, "C12–O13": 1.18}, "bader_charge_e": -0.69, "bader_charges_e": {"Rh1": -0.14, "C2": -0.1, "C5": -0.06, "C7": -0.1, "C10": 0.89, "O11": -1.12, "C12": 0.8, "O13": -1.12}, "work_function_eV": {"the_layer_alone": 4.93, "with_it": 4.46}, "wavenumbers_cm-1": "63i 53 62 69 78 94 121 125 155 209 318 331 358 371 399 403 408 424 470 499 719 763 898 907 943 958 1001 1193 1220 1379 1450 1489 1794 1938 3024 3037 3066 3113 3127", "to_the_nearest_spectators_Å": ["H6–H(l) 2.51", "H4–H(l) 2.82", "C12–H(l) 3.11"], "structure_Å": "Rh1 0.00 0.00 2.03; C2 -0.09 -1.60 3.48; H3 -0.93 -1.31 4.11; H4 -0.10 -2.63 3.13; C5 1.16 -0.92 3.59; H6 2.06 -1.41 3.22; C7 1.17 0.45 3.87; H8 2.10 1.02 3.77; H9 0.39 0.91 4.48; C10 0.01 2.86 2.02; O11 -0.08 3.25 3.10; C12 -1.96 0.34 2.00; O13 -2.77 0.43 2.86; Al(s) 1.07 0.19 -0.12; Al(s) -0.70 -2.16 0.08; Rh(s) -1.68 0.26 -0.02; Rh(s) 0.15 2.61 0.14; H(l) 3.17 -1.28 0.97; H(l) 1.41 -3.74 1.01; H(l) -4.21 -1.65 1.21"}}, "run_times": ["a search for a fragment's layers with the learned potential PET-MAD (88 atoms): 1,037 s on 16 vCPUs (AMD EPYC).", "anneals by molecular dynamics, and relaxations with a learned potential, and not DFT (72 atoms): 106 s on one shared H100.", "relaxations with a learned potential, and not DFT (72 atoms): 1 s on one shared H100.", "rev-vdW-DF2 relaxation of a slab in our DFT code, 4 runs (72 atoms): 29 to 36 s each on 16 vCPUs (AMD EPYC).", "rev-vdW-DF2 single point on a slab in our DFT code, with a search for lower electronic states, 4 runs (72 to 85 atoms): 13 to 221 s each on 16 vCPUs (AMD EPYC).", "a search for a fragment's poses with the learned potential PET-MAD (77 atoms): 790 s on 16 vCPUs (AMD EPYC).", "a search for a step's saddles with the learned potential PET-MAD, 2 runs (77 to 85 atoms): 437 to 1,111 s each on 16 vCPUs (AMD EPYC).", "a search for a fragment's poses among spectators with the learned potential PET-MAD (85 atoms): 592 s on 16 vCPUs (AMD EPYC).", "rev-vdW-DF2 search for a saddle and its ends in our DFT code, with the learned potential PET-MAD choosing the steps (85 atoms): 692 s on 16 vCPUs (AMD EPYC).", "r²SCAN+rVV10 single point on a slab in our DFT code, with a search for lower electronic states, 2 runs (72 to 85 atoms): 85 to 166 s each on 16 vCPUs (AMD EPYC).", "optB88-vdW single point on a slab in our DFT code, with a search for lower electronic states, 2 runs (72 to 85 atoms): 35 to 64 s each on 16 vCPUs (AMD EPYC, Intel Xeon).", "RPBE single point on a slab in our DFT code, with a search for lower electronic states, 2 runs (72 to 85 atoms): 32 to 35 s each on 16 vCPUs (AMD EPYC, Intel Xeon).", "rev-vdW-DF2 force constants of an adsorbate by finite differences in our DFT code, 3 runs (85 atoms): 288 to 736 s each on 16 vCPUs (AMD EPYC, Intel Xeon)."]}